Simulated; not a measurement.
{"material": "amorphous Nb₀.₇Y₀.₃O₂.₂ on InGaAs₂", "family": "amorphous insulators on silicon, germanium and other cubic channels", "design": {"channel": "InGaAs2", "host": "Nb", "guest": "Y", "share": 0.3, "nitrogen": 0}, "what": "one periodic stack of amorphous Nb₀.₇Y₀.₃O₂.₂ and InGaAs₂(001), with two interfaces", "formula": "Ga24In24Nb28Y12As40O100", "method": "A stack is periodic, with two abrupt interfaces on InGaAs₂(001), and has no native oxide, interlayer, hydrogen or fixed charge. Both of the channel's faces end in Ga and In. The insulator has just enough extra anions to take the electrons of the faces' cut bonds. The channel is an unstrained, ordered cell of eight atoms, and not a random alloy. The insulator was melted and quenched between the faces by the learned potential PET-MAD, with every mass set to 25 u, under restraints that keep the channel whole, its back bonds free of anions, the anions apart and the film unpolarised. Then r²SCAN relaxed it for up to about eight steps at one k-point, with the channel's inner planes held, and lined up the two sides by the potentials at their atoms. The insulator's edges are medians over 6 cells of the glass alone, which PET-MAD quenched and r²SCAN relaxed. They are from PBE0 with 1/ε∞ of exact exchange, in one snapshot of PET-MAD's zero-point and 300 K vibrations. The channel's edges are HSE06's at r²SCAN's lattice, with the valence edge raised as spin–orbit coupling raises r²SCAN's. The code is our DFT code, but for the channel's lattice and spin–orbit shift and the glass's ε∞, which are VASP's.", "check_against_measurements": {"summary": "This method failed its check, against internal photoemission from one group on 12 channels and photoemission from seven groups on silicon. Between channels, a change in the insulator's conduction edge over the channel's valence edge was 0.68 eV off (root mean square), where 0.5 was allowed and predicting no change gives 0.70. A change of insulator was 0.69 eV off for electrons, against 0.64, and 0.87 for holes, against 0.92. Without silica, both were about twice as far off as predicting no change. Against internal photoemission, the conduction edges of insulators other than silica lay 0.5 eV too low on silicon, on average, and 0.5 eV too high on germanium. Barriers for holes were 0.7 eV too high on average, and Al₂O₃'s and HfO₂'s on silicon 0.9 to 2.3 eV too high. Nine of the alloy channels weren't compared, SiGe among them. The channel's gap, which the barrier for electrons subtracts, is unchecked, as are the density, the permittivity and the bonds.", "properties": {}}, "caveats": ["The potential feels no long-range field, and it sets where the ions near the interface end up, and so the interface's dipole. Melting eight pairs again in r²SCAN moved their mean barriers by up to 0.7 eV, and the standard errors leave that out.", "A stack has a gap if r²SCAN gives it over 0.3 eV at its one k-point. The others are averaged in, and the mean is unsound if they are the majority.", "By our own rule, a cell is partly crystallised if its cations' strongest Bragg peak is over half a perfect crystal's. Glassy ones have 0.15 to 0.4 of it, and some lie between.", "The hybrid's gaps of these glasses can miss those of real films by about 2 eV either way. Silica's is 9.9 eV against a measured 8.9 (Afanas'ev and Stesmans, 2000)."], "this_stack": {"electron_barrier_ev": 1.761, "hole_barrier_ev": 3.089, "r2scan_gap_at_one_k_point_ev": 1.472}, "mean_of_all_stacks": {"electron_barrier_ev": 1.833, "hole_barrier_ev": 3.016, "percent_with_a_gap": 100.0}, "partly_crystallised": false, "strongest_bragg_peak_of_the_cations": 0.175, "mean_atom_of_the_channel_faces": {"bonds_to_insulator_anions": 2.25, "bonds_to_insulator_cations": 0.062, "bonds_along_the_face": 0.0, "share_with_under_four_bonds": 0.0}, "largest_force_left_ev_angstrom": 0.072, "quench_ps": 13.8, "structure_from_learned_potential": {"lattice_angstrom": [[11.782, 0.0, 0.0], [0.0, 11.782, 0.0], [0.0, 0.0, 34.043]], "sites_fractional": [["Ga", 0.9765, 0.0126, 0.4392], ["In", 0.2749, 0.294, 0.427], ["Ga", 0.0106, 0.5154, 0.434], ["In", 0.2124, 0.7292, 0.4535], ["Ga", 0.5171, 0.0264, 0.4294], ["In", 0.7577, 0.2916, 0.4295], ["Ga", 0.5018, 0.5137, 0.4169], ["In", 0.7214, 0.7339, 0.4298], ["As", 0.1114, 0.3833, 0.3874], ["As", 0.382, 0.1322, 0.3894], ["As", 0.1045, 0.8704, 0.4002], ["As", 0.3656, 0.6473, 0.3908], ["As", 0.6138, 0.3751, 0.3808], ["As", 0.8873, 0.1419, 0.3902], ["As", 0.6124, 0.8806, 0.3886], ["As", 0.8872, 0.6306, 0.3911], ["Ga", 0.0042, 0.2514, 0.3449], ["In", 0.2419, 0.9921, 0.3501], ["Ga", 0.0034, 0.753, 0.3482], ["In", 0.2545, 0.5082, 0.3459], ["Ga", 0.4975, 0.2463, 0.3432], ["In", 0.7565, 0.0064, 0.3473], ["Ga", 0.4938, 0.75, 0.3463], ["In", 0.7578, 0.5054, 0.345], ["As", 0.1151, 0.125, 0.3028], ["As", 0.385, 0.375, 0.3028], ["As", 0.1151, 0.625, 0.3028], ["As", 0.385, 0.875, 0.3028], ["As", 0.6151, 0.125, 0.3028], ["As", 0.885, 0.375, 0.3028], ["As", 0.6151, 0.625, 0.3028], ["As", 0.885, 0.875, 0.3028], ["Ga", 0.0, 0.0, 0.2596], ["In", 0.25, 0.25, 0.2596], ["Ga", 0.0, 0.5, 0.2596], ["In", 0.25, 0.75, 0.2596], ["Ga", 0.5, 0.0, 0.2596], ["In", 0.75, 0.25, 0.2596], ["Ga", 0.5, 0.5, 0.2596], ["In", 0.75, 0.75, 0.2596], ["As", 0.1151, 0.375, 0.2163], ["As", 0.385, 0.125, 0.2163], ["As", 0.1151, 0.875, 0.2163], ["As", 0.385, 0.625, 0.2163], ["As", 0.6151, 0.375, 0.2163], ["As", 0.885, 0.125, 0.2163], ["As", 0.6151, 0.875, 0.2163], ["As", 0.885, 0.625, 0.2163], ["Ga", 0.0, 0.25, 0.173], ["In", 0.25, 0.0, 0.173], ["Ga", 0.0, 0.75, 0.173], ["In", 0.25, 0.5, 0.173], ["Ga", 0.5, 0.25, 0.173], ["In", 0.75, 0.0, 0.173], ["Ga", 0.5, 0.75, 0.173], ["In", 0.75, 0.5, 0.173], ["As", 0.1151, 0.125, 0.1298], ["As", 0.385, 0.375, 0.1298], ["As", 0.1151, 0.625, 0.1298], ["As", 0.385, 0.875, 0.1298], ["As", 0.6151, 0.125, 0.1298], ["As", 0.885, 0.375, 0.1298], ["As", 0.6151, 0.625, 0.1298], ["As", 0.885, 0.875, 0.1298], ["Ga", 0.9992, 0.0024, 0.0861], ["In", 0.2472, 0.2528, 0.0847], ["Ga", 0.9971, 0.4987, 0.0857], ["In", 0.2489, 0.7523, 0.0868], ["Ga", 0.4973, 0.0027, 0.0866], ["In", 0.7415, 0.2591, 0.0869], ["Ga", 0.4912, 0.509, 0.0849], ["In", 0.7494, 0.7507, 0.0852], ["As", 0.1118, 0.3757, 0.0393], ["As", 0.3816, 0.1215, 0.0422], ["As", 0.1188, 0.8835, 0.0426], ["As", 0.3933, 0.6475, 0.0409], ["As", 0.6076, 0.3812, 0.0417], ["As", 0.8789, 0.1345, 0.0434], ["As", 0.625, 0.8943, 0.0428], ["As", 0.8733, 0.6129, 0.0425], ["Ga", 0.9857, 0.2475, 0.9962], ["In", 0.2897, 0.966, 0.996], ["Ga", 0.9911, 0.7516, 0.0075], ["In", 0.2164, 0.5546, 0.0094], ["Ga", 0.488, 0.2556, 0.9993], ["In", 0.7107, 0.064, 0.9994], ["Ga", 0.5431, 0.7878, 0.9884], ["In", 0.7624, 0.465, 0.9929], ["O", 0.2768, 0.5616, 0.9461], ["Nb", 0.8031, 0.4062, 0.7376], ["O", 0.694, 0.2929, 0.7212], ["O", 0.6405, 0.8296, 0.9413], ["Nb", 0.7061, 0.55, 0.4945], ["Y", 0.1631, 0.7057, 0.923], ["Nb", 0.9114, 0.4657, 0.6434], ["O", 0.1587, 0.8151, 0.8632], ["O", 0.2924, 0.3635, 0.595], ["Y", 0.1132, 0.5652, 0.7387], ["O", 0.8986, 0.3557, 0.9716], ["Nb", 0.1138, 0.0329, 0.9282], ["O", 0.2581, 0.678, 0.7584], ["O", 0.6793, 0.0178, 0.6865], ["O", 0.7182, 0.191, 0.5421], ["O", 0.3983, 0.6192, 0.59], ["Nb", 0.1338, 0.4319, 0.5063], ["O", 0.2222, 0.8926, 0.7198], ["O", 0.8478, 0.3565, 0.6778], ["Nb", 0.0296, 0.0518, 0.6222], ["O", 0.8826, 0.8831, 0.7088], ["Nb", 0.7386, 0.9522, 0.7289], ["O", 0.4868, 0.1575, 0.8147], ["O", 0.9142, 0.3923, 0.5947], ["O", 0.1515, 0.84, 0.5022], ["Nb", 0.442, 0.3669, 0.5004], ["Nb", 0.9845, 0.1362, 0.7598], ["Nb", 0.4119, 0.4559, 0.595], ["O", 0.0299, 0.9587, 0.7697], ["O", 0.1192, 0.0613, 0.8712], ["O", 0.5772, 0.365, 0.8713], ["O", 0.707, 0.1812, 0.817], ["Y", 0.5253, 0.9916, 0.9216], ["O", 0.0524, 0.5878, 0.8916], ["Nb", 0.8228, 0.8905, 0.9302], ["O", 0.4412, 0.98, 0.4733], ["O", 0.7004, 0.7805, 0.733], ["O", 0.8055, 0.949, 0.8242], ["O", 0.7823, 0.4391, 0.4629], ["Nb", 0.3965, 0.4331, 0.7043], ["O", 0.1375, 0.3683, 0.9298], ["O", 0.1493, 0.5065, 0.5514], ["O", 0.5331, 0.3659, 0.5761], ["O", 0.5656, 0.6361, 0.7973], ["Y", 0.9851, 0.9236, 0.8363], ["O", 0.846, 0.9805, 0.4713], ["O", 0.0288, 0.1344, 0.9592], ["O", 0.3585, 0.6787, 0.8607], ["Y", 0.1085, 0.3563, 0.5963], ["Nb", 0.2872, 0.4081, 0.9318], ["O", 0.1281, 0.2026, 0.783], ["O", 0.4748, 0.2211, 0.5178], ["O", 0.6246, 0.9923, 0.5172], ["O", 0.3897, 0.4881, 0.5333], ["O", 0.4171, 0.3985, 0.4439], ["Y", 0.9498, 0.4218, 0.9132], ["Nb", 0.5888, 0.6592, 0.7462], ["O", 0.2577, 0.3372, 0.4883], ["Nb", 0.0511, 0.9032, 0.7158], ["O", 0.7704, 0.4957, 0.5395], ["Y", 0.7554, 0.1858, 0.6695], ["O", 0.9296, 0.5179, 0.7286], ["O", 0.6088, 0.5976, 0.4421], ["O", 0.5992, 0.9727, 0.864], ["O", 0.4806, 0.5503, 0.7261], ["Nb", 0.6887, 0.6604, 0.9275], ["O", 0.341, 0.6874, 0.4928], ["O", 0.0779, 0.0584, 0.4786], ["O", 0.5842, 0.1633, 0.968], ["O", 0.4398, 0.4462, 0.6505], ["O", 0.9133, 0.2906, 0.7609], ["O", 0.112, 0.1809, 0.6215], ["O", 0.5053, 0.1795, 0.8961], ["O", 0.642, 0.1136, 0.4481], ["O", 0.4711, 0.7757, 0.731], ["O", 0.8282, 0.0787, 0.7453], ["O", 0.4966, 0.0766, 0.5747], ["O", 0.6235, 0.9779, 0.7696], ["O", 0.8801, 0.4864, 0.8506], ["O", 0.7119, 0.5576, 0.7284], ["O", 0.3771, 0.3298, 0.9685], ["O", 0.445, 0.8379, 0.5457], ["Nb", 0.5854, 0.2088, 0.572], ["O", 0.8052, 0.5506, 0.9386], ["O", 0.427, 0.8822, 0.9692], ["Nb", 0.1166, 0.1979, 0.838], ["O", 0.7313, 0.3998, 0.7868], ["O", 0.9618, 0.1236, 0.8199], ["O", 0.7935, 0.2878, 0.8943], ["O", 0.986, 0.4323, 0.48], ["O", 0.0675, 0.9359, 0.6589], ["O", 0.1392, 0.5677, 0.4621], ["O", 0.3602, 0.4126, 0.8836], ["Nb", 0.6726, 0.0242, 0.8206], ["O", 0.4467, 0.3033, 0.7263], ["Y", 0.8557, 0.687, 0.7083], ["O", 0.5725, 0.6373, 0.523], ["O", 0.8544, 0.6112, 0.6508], ["Y", 0.8464, 0.3006, 0.8288], ["O", 0.9465, 0.7407, 0.8253], ["O", 0.2734, 0.2252, 0.8507], ["O", 0.5969, 0.6095, 0.8894], ["Y", 0.8688, 0.3473, 0.525], ["O", 0.0512, 0.9951, 0.5684], ["O", 0.8006, 0.758, 0.9], ["Nb", 0.7365, 0.0799, 0.4912], ["O", 0.6425, 0.2131, 0.6217], ["O", 0.8886, 0.8363, 0.9757], ["O", 0.0385, 0.0891, 0.7123], ["O", 0.8276, 0.2135, 0.4805], ["O", 0.2547, 0.0742, 0.9453], ["O", 0.0944, 0.6621, 0.9801], ["O", 0.6362, 0.387, 0.9502], ["Nb", 0.642, 0.2826, 0.9125], ["Nb", 0.9895, 0.598, 0.8398], ["Nb", 0.3257, 0.8103, 0.7498], ["Y", 0.4823, 0.5344, 0.8484], ["O", 0.782, 0.6857, 0.4834], ["O", 0.0644, 0.465, 0.6494], ["O", 0.2905, 0.026, 0.5321], ["O", 0.458, 0.3772, 0.8114], ["O", 0.7349, 0.0253, 0.9392], ["O", 0.0576, 0.3113, 0.5351], ["O", 0.0278, 0.3118, 0.8584], ["O", 0.1347, 0.8832, 0.9447], ["O", 0.9451, 0.9492, 0.9017], ["O", 0.5828, 0.4207, 0.4945], ["Nb", 0.4298, 0.6712, 0.5363], ["O", 0.3768, 0.9168, 0.8876], ["O", 0.6064, 0.645, 0.9759], ["O", 0.0815, 0.5441, 0.8007], ["O", 0.0424, 0.7389, 0.7198], ["O", 0.2459, 0.458, 0.7135], ["Nb", 0.1419, 0.9817, 0.5212], ["Nb", 0.3129, 0.8255, 0.8517], ["Nb", 0.4566, 0.9857, 0.5282], ["O", 0.8866, 0.0991, 0.6325], ["Y", 0.5776, 0.2784, 0.7735], ["Nb", 0.4339, 0.2581, 0.8508], ["O", 0.3395, 0.882, 0.7994]]}, "structure_after_r2scan": {"lattice_angstrom": [[11.782, 0.0, 0.0], [0.0, 11.782, 0.0], [0.0, 0.0, 34.043]], "sites_fractional": [["Ga", 0.9753, 0.0024, 0.4392], ["In", 0.2756, 0.2915, 0.4288], ["Ga", 0.0095, 0.5064, 0.4361], ["In", 0.2199, 0.7143, 0.4547], ["Ga", 0.5155, 0.0207, 0.4298], ["In", 0.7544, 0.2812, 0.4308], ["Ga", 0.5021, 0.5087, 0.4192], ["In", 0.7208, 0.7267, 0.4317], ["As", 0.1113, 0.3783, 0.3885], ["As", 0.3819, 0.1306, 0.3901], ["As", 0.1054, 0.8626, 0.4009], ["As", 0.3677, 0.6438, 0.3919], ["As", 0.6134, 0.3718, 0.3822], ["As", 0.8887, 0.1387, 0.3909], ["As", 0.6132, 0.8756, 0.3897], ["As", 0.888, 0.6272, 0.3926], ["Ga", 0.0028, 0.2497, 0.345], ["In", 0.2399, 0.9901, 0.3511], ["Ga", 0.0021, 0.7509, 0.3485], ["In", 0.2524, 0.5064, 0.3467], ["Ga", 0.4968, 0.2458, 0.3436], ["In", 0.7553, 0.0044, 0.3481], ["Ga", 0.4942, 0.7494, 0.3466], ["In", 0.7565, 0.5035, 0.3461], ["As", 0.1151, 0.125, 0.3028], ["As", 0.385, 0.375, 0.3028], ["As", 0.1151, 0.625, 0.3028], ["As", 0.385, 0.875, 0.3028], ["As", 0.6151, 0.125, 0.3028], ["As", 0.885, 0.375, 0.3028], ["As", 0.6151, 0.625, 0.3028], ["As", 0.885, 0.875, 0.3028], ["Ga", 0.0, 0.0, 0.2596], ["In", 0.25, 0.25, 0.2596], ["Ga", 0.0, 0.5, 0.2596], ["In", 0.25, 0.75, 0.2596], ["Ga", 0.5, 0.0, 0.2596], ["In", 0.75, 0.25, 0.2596], ["Ga", 0.5, 0.5, 0.2596], ["In", 0.75, 0.75, 0.2596], ["As", 0.1151, 0.375, 0.2163], ["As", 0.385, 0.125, 0.2163], ["As", 0.1151, 0.875, 0.2163], ["As", 0.385, 0.625, 0.2163], ["As", 0.6151, 0.375, 0.2163], ["As", 0.885, 0.125, 0.2163], ["As", 0.6151, 0.875, 0.2163], ["As", 0.885, 0.625, 0.2163], ["Ga", 0.0, 0.25, 0.173], ["In", 0.25, 0.0, 0.173], ["Ga", 0.0, 0.75, 0.173], ["In", 0.25, 0.5, 0.173], ["Ga", 0.5, 0.25, 0.173], ["In", 0.75, 0.0, 0.173], ["Ga", 0.5, 0.75, 0.173], ["In", 0.75, 0.5, 0.173], ["As", 0.1151, 0.125, 0.1298], ["As", 0.385, 0.375, 0.1298], ["As", 0.1151, 0.625, 0.1298], ["As", 0.385, 0.875, 0.1298], ["As", 0.6151, 0.125, 0.1298], ["As", 0.885, 0.375, 0.1298], ["As", 0.6151, 0.625, 0.1298], ["As", 0.885, 0.875, 0.1298], ["Ga", 0.0018, 0.9991, 0.0858], ["In", 0.2486, 0.2515, 0.0848], ["Ga", 0.9991, 0.4959, 0.0852], ["In", 0.2512, 0.7506, 0.0861], ["Ga", 0.5007, 0.9989, 0.0869], ["In", 0.7452, 0.2553, 0.0867], ["Ga", 0.4937, 0.5073, 0.0851], ["In", 0.753, 0.747, 0.0853], ["As", 0.1123, 0.3695, 0.0384], ["As", 0.3855, 0.1188, 0.043], ["As", 0.12, 0.88, 0.0407], ["As", 0.395, 0.6423, 0.0398], ["As", 0.611, 0.3803, 0.0423], ["As", 0.881, 0.1268, 0.0433], ["As", 0.6253, 0.8866, 0.0428], ["As", 0.875, 0.609, 0.0418], ["Ga", 0.9895, 0.2341, 0.9947], ["In", 0.2973, 0.9613, 0.9976], ["Ga", 0.9921, 0.7467, 0.0057], ["In", 0.2172, 0.5477, 0.0087], ["Ga", 0.4929, 0.2533, 0.0012], ["In", 0.7128, 0.0541, 0.9999], ["Ga", 0.5453, 0.7719, 0.9893], ["In", 0.7673, 0.4567, 0.9925], ["O", 0.2728, 0.5449, 0.9459], ["Nb", 0.7998, 0.3728, 0.7377], ["O", 0.6897, 0.2628, 0.7221], ["O", 0.6395, 0.8118, 0.9413], ["Nb", 0.709, 0.5395, 0.4966], ["Y", 0.1551, 0.6837, 0.9209], ["Nb", 0.9122, 0.444, 0.6496], ["O", 0.1619, 0.7895, 0.8616], ["O", 0.295, 0.3611, 0.6049], ["Y", 0.1109, 0.525, 0.7296], ["O", 0.8999, 0.3422, 0.9713], ["Nb", 0.1085, 0.0119, 0.9271], ["O", 0.2527, 0.6408, 0.7516], ["O", 0.677, 0.9795, 0.687], ["O", 0.7185, 0.174, 0.5437], ["O", 0.4082, 0.6041, 0.5941], ["Nb", 0.1361, 0.4246, 0.5087], ["O", 0.2195, 0.8602, 0.7185], ["O", 0.8428, 0.3235, 0.6786], ["Nb", 0.0314, 0.0328, 0.6227], ["O", 0.8807, 0.8551, 0.7108], ["Nb", 0.7354, 0.9241, 0.7309], ["O", 0.491, 0.1256, 0.8189], ["O", 0.9194, 0.3799, 0.5999], ["O", 0.1534, 0.8238, 0.5021], ["Nb", 0.4453, 0.355, 0.5024], ["Nb", 0.9846, 0.1083, 0.7585], ["Nb", 0.4216, 0.4424, 0.6006], ["O", 0.0296, 0.9336, 0.7678], ["O", 0.117, 0.0352, 0.8698], ["O", 0.5753, 0.3345, 0.8734], ["O", 0.7111, 0.1501, 0.8173], ["Y", 0.5243, 0.9646, 0.9198], ["O", 0.0576, 0.5592, 0.8873], ["Nb", 0.8142, 0.8782, 0.929], ["O", 0.4403, 0.9663, 0.473], ["O", 0.698, 0.7536, 0.7369], ["O", 0.8036, 0.9164, 0.812], ["O", 0.7835, 0.4283, 0.4645], ["Nb", 0.4065, 0.3978, 0.7068], ["O", 0.1356, 0.3471, 0.9314], ["O", 0.1538, 0.4959, 0.5545], ["O", 0.5352, 0.3421, 0.581], ["O", 0.5688, 0.6169, 0.801], ["Y", 0.9789, 0.8971, 0.834], ["O", 0.8429, 0.9694, 0.47], ["O", 0.0267, 0.1164, 0.9583], ["O", 0.3568, 0.6448, 0.8603], ["Y", 0.1114, 0.3468, 0.5992], ["Nb", 0.2849, 0.39, 0.9329], ["O", 0.127, 0.1747, 0.7819], ["O", 0.475, 0.2086, 0.5188], ["O", 0.6219, 0.9815, 0.5167], ["O", 0.3968, 0.4696, 0.5385], ["O", 0.4177, 0.3938, 0.4462], ["Y", 0.9505, 0.4004, 0.9123], ["Nb", 0.5888, 0.6277, 0.7493], ["O", 0.259, 0.3299, 0.4906], ["Nb", 0.0499, 0.8723, 0.7137], ["O", 0.7767, 0.4853, 0.5411], ["Y", 0.7557, 0.1503, 0.6714], ["O", 0.9244, 0.4853, 0.7231], ["O", 0.6082, 0.5917, 0.4452], ["O", 0.6181, 0.942, 0.8655], ["O", 0.4838, 0.5034, 0.7375], ["Nb", 0.6924, 0.6416, 0.9271], ["O", 0.3436, 0.6637, 0.4956], ["O", 0.0742, 0.044, 0.4802], ["O", 0.5958, 0.1677, 0.9707], ["O", 0.4613, 0.4329, 0.6554], ["O", 0.913, 0.2646, 0.7606], ["O", 0.1076, 0.1656, 0.6226], ["O", 0.5064, 0.1531, 0.8995], ["O", 0.6401, 0.1082, 0.4488], ["O", 0.4699, 0.7311, 0.7275], ["O", 0.8257, 0.0573, 0.7414], ["O", 0.4917, 0.0575, 0.5747], ["O", 0.6127, 0.9622, 0.7682], ["O", 0.8815, 0.4595, 0.8483], ["O", 0.7113, 0.5291, 0.7309], ["O", 0.3773, 0.3197, 0.9704], ["O", 0.4438, 0.8219, 0.5459], ["Nb", 0.586, 0.1868, 0.5739], ["O", 0.8146, 0.5384, 0.938], ["O", 0.4311, 0.8728, 0.9706], ["Nb", 0.118, 0.1714, 0.837], ["O", 0.7293, 0.3674, 0.7875], ["O", 0.9601, 0.0967, 0.8187], ["O", 0.7951, 0.2658, 0.8954], ["O", 0.9883, 0.4209, 0.4819], ["O", 0.066, 0.9109, 0.6587], ["O", 0.1378, 0.5578, 0.4647], ["O", 0.3597, 0.3863, 0.885], ["Nb", 0.6724, 0.996, 0.819], ["O", 0.4496, 0.2623, 0.7265], ["Y", 0.851, 0.6608, 0.7102], ["O", 0.5753, 0.6219, 0.5265], ["O", 0.8465, 0.5862, 0.653], ["Y", 0.8468, 0.2718, 0.8295], ["O", 0.9477, 0.7112, 0.8236], ["O", 0.2731, 0.1987, 0.851], ["O", 0.599, 0.584, 0.8905], ["Y", 0.8715, 0.3361, 0.5259], ["O", 0.0547, 0.9768, 0.5697], ["O", 0.7962, 0.7429, 0.899], ["Nb", 0.7353, 0.0688, 0.4913], ["O", 0.643, 0.179, 0.6235], ["O", 0.8859, 0.8284, 0.974], ["O", 0.0383, 0.0648, 0.7109], ["O", 0.8262, 0.2029, 0.482], ["O", 0.2516, 0.0462, 0.9442], ["O", 0.0927, 0.6509, 0.9796], ["O", 0.6446, 0.3792, 0.9487], ["Nb", 0.646, 0.2607, 0.9165], ["Nb", 0.9923, 0.5671, 0.8355], ["Nb", 0.3245, 0.7714, 0.7456], ["Y", 0.4862, 0.5042, 0.8498], ["O", 0.7826, 0.6759, 0.4854], ["O", 0.0671, 0.4502, 0.6568], ["O", 0.2888, 0.0118, 0.5315], ["O", 0.4606, 0.3448, 0.8133], ["O", 0.726, 0.0128, 0.9398], ["O", 0.0598, 0.304, 0.5379], ["O", 0.0294, 0.2845, 0.8579], ["O", 0.1151, 0.8614, 0.9408], ["O", 0.9287, 0.9368, 0.897], ["O", 0.5865, 0.4088, 0.4972], ["Nb", 0.4322, 0.6535, 0.5394], ["O", 0.3858, 0.883, 0.8843], ["O", 0.6152, 0.6304, 0.9767], ["O", 0.074, 0.5137, 0.7937], ["O", 0.0407, 0.7086, 0.7165], ["O", 0.2549, 0.4186, 0.7126], ["Nb", 0.1411, 0.9651, 0.5213], ["Nb", 0.3158, 0.7913, 0.8496], ["Nb", 0.4543, 0.9692, 0.5279], ["O", 0.8866, 0.073, 0.6324], ["Y", 0.5757, 0.2449, 0.7748], ["Nb", 0.4359, 0.2298, 0.8538], ["O", 0.342, 0.8355, 0.7961]]}, "definitions": "The barrier for holes is the channel's valence edge less the insulator's, and that for electrons is the insulator's conduction edge less the channel's. By our own rule, the glass's valence edge passes over one filled level for every 20 anions, which in oxides usually puts it 0.2 to 0.7 eV under the highest, and with nitrogen can put it further. Its conduction edge passes over up to as many empty levels that are spread over fewer than ten atoms.", "run_times": ["r²SCAN and HSE06 on the channel's crystal in our DFT code (8 atoms): 279 s on 16 vCPUs (AMD EPYC).", "melt, quench and vibrations of the glass with PET-MAD, 6 runs (96 atoms): 1,272 to 2,808 s each on 4 vCPUs (AMD EPYC, Intel Xeon).", "r²SCAN relaxation of the glass in our DFT code, 6 runs (96 atoms): 210 to 932 s each on 16 vCPUs (AMD EPYC, Intel Xeon).", "levels of the glass in our DFT code, once with HSE06 and twice with dielectric-dependent PBE0, 6 runs (96 atoms): 235 to 480 s each on 16 vCPUs (AMD EPYC, Intel Xeon).", "melt and quench of the insulator on the channel with PET-MAD, 10 runs (228 atoms): 1,077 to 1,398 s each on 16 vCPUs (AMD EPYC).", "r²SCAN relaxation of the stack in our DFT code, 10 runs (228 atoms): 304 to 681 s each on 16 vCPUs (AMD EPYC, Intel Xeon)."]}